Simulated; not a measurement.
{"formula": "SrCu2Se2", "space_group": "I4/mmm", "property": "effective masses", "method": {"name": "r²SCAN without spin–orbit coupling or phonons, as the bare bands' conductivity masses, averaged over each edge's carriers at 300 K", "program": "The DFT code and BoltzTraP2 26.3.1", "known_error": "In our tests against HSE06 with spin–orbit coupling, r²SCAN's mean masses were 8% off for the electrons of 12 semiconductors and 13% off for the holes of nine, which were mostly too light."}, "notes": ["A carrier's mass is the harmonic mean over directions.", "The distance to the next band is the least at one k-point, among the states within 0.1 eV of the edge.", "Coordinates of k are in the reciprocal axes of the conventional cell.", "The remaining notes are on the crystal's structure and ground state.", "r²SCAN puts Cu's and Ag's filled d levels too high, so such a compound's gap is typically 0.6 to 1.1 eV too narrow, and can close."], "caution": "Some of these results are doubtful; see the notes after them.", "values": {"electron_mass_mₑ": 0.28, "electron_masses_by_direction_mₑ": {"in the ab plane": 0.32, "along c": 0.23}, "electron_density_of_states_mass_mₑ": 0.45, "effective_density_of_conduction_states_at_300_K_per_cm3": 7.5e+18, "conduction_bottom_at": "Γ", "distance_to_the_next_conduction_band_eV": 0.02, "hole_mass_mₑ": 1.9, "hole_masses_by_direction_mₑ": {"in the ab plane": 2.7, "along c": 1.2}, "hole_density_of_states_mass_mₑ": 6.7, "effective_density_of_valence_states_at_300_K_per_cm3": 4.4e+20, "valence_top_at": "near k = (0.1, 0.1, 1)", "distance_to_the_next_valence_band_eV": 0.0}, "structure": {"cell": {"a": 3.912, "c": 13.149}, "sites": [["Sr", "2a", 0, 0, 0], ["Cu", "4d", 0, 0.5, 0.25], ["Se", "4e", 0, 0, 0.3688]], "relaxed_in": "r²SCAN", "starting_structure": "a calculated one from the Open Quantum Materials Database"}, "ground_state": {"method": "r²SCAN", "program": "dft", "energy_above_hull_meV_per_atom": 87, "magnetic_order": "none"}, "notes_on_the_results": {"notes": ["HSE06 puts the valence top at Γ, so the holes' masses may differ from these.", "The remaining notes are on the crystal's structure and ground state.", "Another structure of this formula, one built by analogy in space group Pnma, lies 51 meV per atom below the crystal."]}, "run_times": {"this_property": ["r²SCAN single point with band energies, 7 runs (5 atoms, 100 k-points): from 4 s (bands at 60 k-points) to 24 s (bands at 320 k-points) on 4 vCPUs, summing to 94 s.", "BoltzTraP2, band interpolation and Boltzmann transport (5 atoms, 5 bands, 728 irreducible k-points): 39 s on 4 vCPUs (AMD EPYC).", "Together these used 8.9 vCPU-minutes."]}}